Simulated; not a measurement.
{"material": "amorphous Ge₀.₆Ti₀.₄O₂ on GaN", "family": "amorphous insulators on GaN and silicon carbide", "design": {"channel": "GaN", "host": "Ge", "guest": "Ti", "share": 0.4, "nitrogen": 0}, "what": "one cell of amorphous Ge₀.₆Ti₀.₄O₂", "formula": "Ti15Ge22O74", "method": "Quenched from the melt with the learned potential PET-MAD, which also gave the vibrations, and relaxed with its cell in r²SCAN (our DFT code). The gap with vibrations is from one snapshot, so its difference from the gap at rest is noisy. A gap is at Γ. It passes over one filled level for every 20 anions, and up to as many empty ones that are spread over fewer than ten atoms. The optical permittivity is from r²SCAN in VASP.", "check_against_measurements": {"summary": "Barriers for holes were compared with 18 photoemission values from three groups, mostly of simple oxides on GaN. A change of insulator within one group's values was 0.63 eV off, against 1.03 eV for predicting no change, but among the metal oxides alone it was hardly better than predicting no change. Barriers for electrons failed the same check (1.6 eV off, no better than no change), and oxynitrides, the interface's own dipole and the other properties are unchecked.", "properties": {"barrier for holes": {"bar": "missed, with an error in a change of 0.63 eV, where 0.5 was allowed and predicting no change gives 1.03", "least_change_taken_as_resolved": "0.65 eV"}}, "failed": {"barrier for electrons": "an error in a change of 1.63 eV, against a bar of 0.50 and 1.60 for predicting no change"}}, "known_limit": "Against 12 measured cases on GaN and SiC, ten of this method's conduction edges were within about 0.8 eV, as often high as low. MgO's was about 3 eV too low, and that of an oxide of Al and Ti 1.5 eV too high. So a change in the barrier for electrons between insulators was no better than predicting none.", "caveats": ["By our own rule, a cell is partly crystallised if its cations' strongest Bragg peak is over half a perfect crystal's. Glassy ones have 0.15 to 0.4 of it, and some lie between.", "The hybrid's gaps of these glasses can miss those of real films by about 2 eV either way. Silica's is 9.9 eV against a measured 8.9 (Afanas'ev and Stesmans, 2000), and MgO's barriers on GaN are 2.3 eV for holes and 0.1 for electrons, against a measured 1.2 and 2.8 (Supardan and colleagues, 2019)."], "quench_ps": 14.1, "partly_crystallised": false, "density_g_cm3": 3.122, "optical_permittivity_zz": 2.994, "gap_ev": {"r2scan": 3.936, "hse06": 5.19, "dielectric_dependent_pbe0": 6.825, "dielectric_dependent_pbe0_with_vibrations": 6.72}, "cations": {"Ge": {"anions_around": 4.0, "median_bond_angstrom": 1.751}, "Ti": {"anions_around": 5.067, "median_bond_angstrom": 1.865}}, "largest_force_left_ev_angstrom": 0.045, "structure_from_learned_potential": {"lattice_angstrom": [[12.285, 0.0, 0.0], [0.0, 12.285, 0.0], [0.0, 0.0, 12.285]], "sites_fractional": [["O", 0.0496, 0.5989, 0.1122], ["O", 0.6686, 0.6321, 0.0322], ["O", 0.0313, 0.8266, 0.18], ["Ge", 0.4527, 0.6654, 0.1843], ["O", 0.5247, 0.9723, 0.5562], ["Ti", 0.4242, 0.9549, 0.9151], ["Ge", 0.8137, 0.8669, 0.9986], ["O", 0.3805, 0.5489, 0.5039], ["O", 0.8774, 0.1796, 0.673], ["O", 0.6691, 0.2025, 0.9291], ["O", 0.0846, 0.2511, 0.6155], ["O", 0.3341, 0.0104, 0.4234], ["O", 0.7204, 0.3247, 0.7309], ["O", 0.0081, 0.3296, 0.3986], ["O", 0.1132, 0.3805, 0.2113], ["Ti", 0.4851, 0.6421, 0.4568], ["Ge", 0.046, 0.968, 0.1617], ["Ti", 0.2412, 0.6484, 0.6277], ["O", 0.7396, 0.831, 0.8871], ["Ti", 0.1823, 0.0534, 0.944], ["O", 0.7461, 0.8416, 0.1205], ["Ge", 0.488, 0.3118, 0.6344], ["Ge", 0.8425, 0.1371, 0.5395], ["Ge", 0.0528, 0.2628, 0.9098], ["O", 0.4972, 0.5432, 0.131], ["O", 0.3554, 0.7271, 0.1036], ["O", 0.4716, 0.9003, 0.049], ["O", 0.5581, 0.1636, 0.1429], ["Ge", 0.6366, 0.2239, 0.7945], ["O", 0.1642, 0.1615, 0.4212], ["O", 0.3703, 0.6331, 0.7025], ["O", 0.74, 0.5681, 0.6745], ["Ge", 0.2421, 0.9775, 0.7097], ["O", 0.4151, 0.7904, 0.448], ["O", 0.5017, 0.2691, 0.7709], ["O", 0.3745, 0.2709, 0.0932], ["Ti", 0.2739, 0.7261, 0.3574], ["O", 0.1497, 0.9136, 0.8029], ["Ge", 0.9634, 0.2952, 0.6798], ["O", 0.9882, 0.342, 0.81], ["O", 0.9387, 0.0571, 0.1908], ["Ge", 0.4343, 0.6733, 0.821], ["O", 0.139, 0.7431, 0.9808], ["O", 0.7126, 0.8159, 0.6728], ["O", 0.3279, 0.8907, 0.6345], ["Ti", 0.1417, 0.3026, 0.3462], ["Ge", 0.6046, 0.0845, 0.5888], ["Ge", 0.0292, 0.7335, 0.0706], ["Ge", 0.6369, 0.8305, 0.794], ["O", 0.8061, 0.2503, 0.4603], ["O", 0.3553, 0.7875, 0.8629], ["O", 0.913, 0.4016, 0.5988], ["Ti", 0.1585, 0.524, 0.1826], ["O", 0.2856, 0.4502, 0.1311], ["Ge", 0.6651, 0.458, 0.7229], ["Ti", 0.4405, 0.3996, 0.1626], ["O", 0.2845, 0.8387, 0.2677], ["O", 0.3984, 0.6409, 0.3137], ["O", 0.6008, 0.5799, 0.3869], ["O", 0.5368, 0.9268, 0.8214], ["O", 0.4496, 0.575, 0.9229], ["O", 0.353, 0.33, 0.5976], ["O", 0.2344, 0.3905, 0.4119], ["O", 0.1111, 0.1481, 0.8494], ["Ti", 0.2005, 0.7854, 0.8585], ["Ge", 0.3995, 0.9187, 0.5117], ["O", 0.362, 0.0426, 0.1903], ["O", 0.5614, 0.683, 0.5736], ["O", 0.8326, 0.0071, 0.9946], ["O", 0.6391, 0.479, 0.8611], ["O", 0.1418, 0.3436, 0.9864], ["Ti", 0.746, 0.5958, 0.3764], ["O", 0.9172, 0.768, 0.9908], ["Ge", 0.8872, 0.3671, 0.4619], ["Ti", 0.3462, 0.8777, 0.1217], ["O", 0.1654, 0.6998, 0.7448], ["O", 0.7732, 0.6491, 0.2416], ["O", 0.1647, 0.0347, 0.6086], ["O", 0.9561, 0.2162, 0.0024], ["O", 0.1885, 0.6143, 0.2891], ["O", 0.8217, 0.4712, 0.396], ["O", 0.5419, 0.2081, 0.5507], ["Ti", 0.8714, 0.1246, 0.0759], ["O", 0.7293, 0.054, 0.5252], ["O", 0.0704, 0.9895, 0.0232], ["Ge", 0.4253, 0.1354, 0.0994], ["O", 0.4591, 0.3725, 0.29], ["Ti", 0.2563, 0.074, 0.3107], ["O", 0.276, 0.9277, 0.0003], ["O", 0.1451, 0.0014, 0.2583], ["O", 0.2163, 0.7217, 0.4976], ["O", 0.5657, 0.7475, 0.209], ["O", 0.3126, 0.0374, 0.8177], ["Ge", 0.6902, 0.7147, 0.1471], ["Ge", 0.2926, 0.4395, 0.5305], ["Ti", 0.2191, 0.2997, 0.1069], ["Ge", 0.699, 0.6896, 0.6077], ["O", 0.2174, 0.1531, 0.0397], ["Ge", 0.6424, 0.2462, 0.0628], ["O", 0.7666, 0.2188, 0.1243], ["O", 0.5807, 0.377, 0.0625], ["O", 0.2294, 0.2156, 0.245], ["O", 0.9651, 0.0766, 0.4963], ["O", 0.1956, 0.5081, 0.6086], ["O", 0.5709, 0.7043, 0.8], ["Ge", 0.0904, 0.1307, 0.5401], ["O", 0.7749, 0.6899, 0.4872], ["O", 0.5551, 0.439, 0.6313], ["Ti", 0.5772, 0.5254, 0.9851], ["O", 0.6469, 0.0996, 0.7254], ["O", 0.4411, 0.0934, 0.9659]]}, "structure_after_r2scan": {"lattice_angstrom": [[12.793, 0.317, -0.179], [0.317, 11.963, -0.031], [-0.179, -0.031, 12.174]], "sites_fractional": [["O", 0.0516, 0.6098, 0.1156], ["O", 0.6581, 0.6267, 0.0404], ["O", 0.019, 0.8456, 0.1734], ["Ge", 0.4499, 0.6697, 0.1883], ["O", 0.5401, 0.9633, 0.5502], ["Ti", 0.4173, 0.9583, 0.9117], ["Ge", 0.8034, 0.8721, 0.0039], ["O", 0.3892, 0.5385, 0.4995], ["O", 0.8819, 0.1716, 0.6629], ["O", 0.6633, 0.1798, 0.9361], ["O", 0.0773, 0.2426, 0.6099], ["O", 0.345, 0.0207, 0.429], ["O", 0.7244, 0.3064, 0.7447], ["O", 0.0057, 0.3264, 0.3883], ["O", 0.1176, 0.3888, 0.2143], ["Ti", 0.4885, 0.6346, 0.462], ["Ge", 0.0472, 0.9859, 0.1533], ["Ti", 0.2568, 0.6487, 0.634], ["O", 0.738, 0.8679, 0.8798], ["Ti", 0.1764, 0.0606, 0.9382], ["O", 0.7206, 0.8488, 0.1113], ["Ge", 0.5042, 0.3004, 0.6273], ["Ge", 0.8498, 0.1227, 0.5292], ["Ge", 0.037, 0.2754, 0.9099], ["O", 0.4924, 0.543, 0.1338], ["O", 0.349, 0.7307, 0.1076], ["O", 0.4614, 0.9003, 0.0481], ["O", 0.5555, 0.1552, 0.1463], ["Ge", 0.6433, 0.2032, 0.797], ["O", 0.1594, 0.1536, 0.4154], ["O", 0.3881, 0.6423, 0.6971], ["O", 0.7395, 0.5561, 0.6942], ["Ge", 0.2466, 0.9792, 0.7062], ["O", 0.4229, 0.7888, 0.4551], ["O", 0.5131, 0.2501, 0.7633], ["O", 0.3666, 0.2721, 0.0952], ["Ti", 0.2826, 0.7336, 0.3634], ["O", 0.1578, 0.9169, 0.7975], ["Ge", 0.9588, 0.2906, 0.6708], ["O", 0.9788, 0.3511, 0.7988], ["O", 0.9561, 0.0924, 0.191], ["Ge", 0.4421, 0.6801, 0.8228], ["O", 0.1236, 0.757, 0.9769], ["O", 0.7002, 0.8097, 0.6769], ["O", 0.3486, 0.9037, 0.6409], ["Ti", 0.1395, 0.3028, 0.3476], ["Ge", 0.6246, 0.069, 0.583], ["Ge", 0.0215, 0.7448, 0.0671], ["Ge", 0.6319, 0.8375, 0.7985], ["O", 0.8141, 0.2349, 0.4414], ["O", 0.3589, 0.7947, 0.8649], ["O", 0.9033, 0.3954, 0.5838], ["Ti", 0.1601, 0.5344, 0.188], ["O", 0.2774, 0.4584, 0.1269], ["Ge", 0.6672, 0.4441, 0.7332], ["Ti", 0.4275, 0.4041, 0.1615], ["O", 0.2941, 0.8528, 0.2775], ["O", 0.3999, 0.6411, 0.316], ["O", 0.6, 0.5784, 0.3837], ["O", 0.5266, 0.9332, 0.8198], ["O", 0.4494, 0.5752, 0.9222], ["O", 0.374, 0.3151, 0.5835], ["O", 0.2267, 0.3891, 0.42], ["O", 0.0994, 0.1584, 0.8484], ["Ti", 0.2073, 0.7916, 0.8693], ["Ge", 0.4127, 0.9232, 0.5155], ["O", 0.3647, 0.0446, 0.1911], ["O", 0.565, 0.6651, 0.5823], ["O", 0.8406, 0.0086, 0.0187], ["O", 0.6338, 0.4666, 0.8693], ["O", 0.1234, 0.3503, 0.993], ["Ti", 0.7388, 0.5928, 0.3759], ["O", 0.901, 0.7636, 0.9975], ["Ge", 0.8839, 0.3567, 0.4451], ["Ti", 0.3424, 0.8853, 0.1221], ["O", 0.1886, 0.6974, 0.756], ["O", 0.7623, 0.6642, 0.2489], ["O", 0.1665, 0.0198, 0.597], ["O", 0.9359, 0.2331, 0.9908], ["O", 0.1958, 0.6289, 0.2926], ["O", 0.8134, 0.4603, 0.3746], ["O", 0.5681, 0.2003, 0.5429], ["Ti", 0.8682, 0.1425, 0.0785], ["O", 0.7442, 0.0367, 0.5193], ["O", 0.069, 0.0011, 0.0138], ["Ge", 0.4264, 0.1356, 0.1022], ["O", 0.4417, 0.3755, 0.2911], ["Ti", 0.2602, 0.0694, 0.3091], ["O", 0.2696, 0.9284, 0.9974], ["O", 0.1551, 0.005, 0.2406], ["O", 0.2317, 0.7282, 0.5051], ["O", 0.555, 0.7548, 0.2101], ["O", 0.3024, 0.0477, 0.8188], ["Ge", 0.6756, 0.721, 0.1492], ["Ge", 0.3058, 0.4322, 0.5285], ["Ti", 0.2142, 0.3022, 0.1072], ["Ge", 0.6966, 0.6762, 0.618], ["O", 0.2136, 0.1582, 0.0391], ["Ge", 0.6335, 0.2371, 0.066], ["O", 0.7565, 0.2268, 0.1301], ["O", 0.5647, 0.3688, 0.0619], ["O", 0.2313, 0.2172, 0.2479], ["O", 0.9707, 0.061, 0.4872], ["O", 0.2219, 0.5036, 0.6185], ["O", 0.5745, 0.7092, 0.8203], ["Ge", 0.0874, 0.1205, 0.5311], ["O", 0.7694, 0.6728, 0.4989], ["O", 0.5652, 0.4292, 0.633], ["Ti", 0.5714, 0.5196, 0.9901], ["O", 0.6637, 0.0775, 0.7235], ["O", 0.4337, 0.0988, 0.9654]]}, "run_times": ["r²SCAN and HSE06 on the channel's crystal in our DFT code (4 atoms): 11 s on 16 vCPUs (Intel Xeon).", "melt, quench and vibrations of the glass with PET-MAD, 6 runs (111 atoms): 1,982 to 6,441 s each on 4 vCPUs (AMD EPYC).", "r²SCAN relaxation of the glass in our DFT code, 6 runs (111 atoms): 263 to 466 s each on 16 vCPUs (Intel Xeon).", "levels of the glass in our DFT code, once with HSE06 and twice with dielectric-dependent PBE0, 6 runs (111 atoms): 652 to 843 s each on 16 vCPUs (Intel Xeon).", "melt and quench of the insulator on the channel with PET-MAD, 10 runs (297 atoms): 1,392 to 2,674 s each on 16 vCPUs (AMD EPYC).", "r²SCAN relaxation of the stack in our DFT code, 10 runs (387 atoms): 371 to 1,513 s each on 16 vCPUs (AMD EPYC, Intel Xeon)."]}